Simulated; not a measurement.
{"formula": "Li2SrGeS4", "space_group": "I-42m", "property": "point defect", "of": {"defect": "S vacancy"}, "method": {"name": "r²SCAN supercell at one k-point, searched from several starting structures in PBEsol, corrected for its size, and set against HSE06's band edges", "program": "VASP 6.6.1, with our DFT code for the band edges and the permittivity, and pydefect 0.10.1 for the correction", "known_error": "Seven anion vacancies' levels were 0.6 eV from measured ones on average; formation energies were 0.5 eV off for Schottky and Frenkel pairs, nearly all in halides, and a like calculation of neutral oxygen vacancies was 0.8 eV off."}, "notes": ["Charges from +2 to 0 were calculated, in a supercell of 48 atoms whose images lie 10.2 Å apart. There, at one mean-value k-point, away from Γ, VASP relaxed seven defect structures with PBEsol, and then, with r²SCAN, the best at each charge that the defect held. A relaxation stops, often at its first step in the second functional, once it is predicted to gain under 4 meV more in the first or 8 meV in the second, and that gain is counted. One that runs out of steps may have up to 50 meV left. The size correction (after Kumagai and Oba) uses a static permittivity of 8.7 to 9.9 by axis.", "The remaining notes are on the crystal's structure and ground state.", "The gap in r²SCAN is typically 20 to 30% too narrow, by our tests."], "caution": "Some of these results are doubtful; see the notes after them.", "structure": {"cell": {"a": 6.56, "c": 7.822}, "sites": [["Li", "4d", 0, 0.5, 0.25], ["Sr", "2a", 0, 0, 0], ["Ge", "2b", 0, 0, 0.5], ["S", "8i", 0.1959, 0.1959, 0.3379]], "relaxed_in": "r²SCAN", "starting_structure": "a measured one from the Crystallography Open Database"}, "values": {"host_band_gap_eV": 3.25, "stable_charges": [2, 1, 0], "further_charges_may_be_stable": true, "transition_levels": [{"charges": "+2/+1", "above_valence_band_eV": 0.9, "below_conduction_band_eV": 2.34}, {"charges": "+1/0", "above_valence_band_eV": 1.11, "below_conduction_band_eV": 2.13}], "formation_energy_with_fermi_level_at_valence_band_top_eV": {"+2": -0.62, "+1": 0.28, "0": 1.4}, "formation_energy_with_fermi_level_in_mid_gap_eV": 1.4, "growth_for_these_energies": {"favours_the_defect": "most", "chemical_potentials_from_elements_at_0_K_eV": {"S": -1.01}, "in_equilibrium_with": ["elemental Ge", "solid Li₂S from the Materials Project", "solid SrS from the Materials Project"]}, "opposite_growth": {"chemical_potentials_from_elements_at_0_K_eV": {"S": 0.0}, "in_equilibrium_with": ["elemental S"], "adds_to_formation_energy_eV": 1.01}, "unpaired_electrons": {"+2": 0, "+1": 1, "0": 0}, "capture_of_a_carrier": {"charge_before": 1, "captures": "electron", "zero_phonon_line_eV": 2.13, "relaxation_energy_eV": 0.94, "mean_phonon_energy_meV": 32, "huang_rhys_factor": 29.4, "classical_barrier_to_nonradiative_capture_eV": 0.38, "emission_peak_if_radiative_eV": 1.19, "emission_width_at_300_K_eV": 0.55}}, "ground_state": {"method": "r²SCAN", "program": "our DFT code", "energy_above_hull_meV_per_atom": 0, "magnetic_order": "none"}, "notes_on_the_results": {"notes": ["Aligned by the mean electrostatic potential, HSE06's valence-band top lies 0.44 eV below r²SCAN's, and its conduction-band bottom 0.23 eV above r²SCAN's, whose gap is 2.58 eV with the supercell's settings. Unless it is said below, a deep level stays put while those edges move, so its depth changes by that edge's shift.", "At a charge of +2, its nearest Ge (at first 2.22 Å away) moves about 0.7 Å outwards, and its 2 nearest Li (at first 2.47 Å away) move about 0.35 Å outwards. At a charge of +1, with one unpaired electron and 42% of the atoms' spin on one Ge, its nearest Ge (at first 2.22 Å away) moves about 0.05 Å inwards, and its 2 nearest Li (at first 2.47 Å away) move about 0.25 Å outwards. At a charge of 0, its nearest Ge (at first 2.22 Å away) moves about 0.45 Å inwards, and its 2 nearest Li (at first 2.47 Å away) move about 0.15 Å outwards.", "At a charge of +1 the defect can capture an electron from the conduction-band bottom, which frees 2.13 eV. The atoms then move, by 4.0 amu^½ Å in mass-weighted distance, and give 0.94 eV to phonons, so the emission peaks at 1.19 eV. Of that relaxation, 0.21 eV is the correction for the cell's size, mostly for the ions' polarisation beyond it. The motion and its forces are only those within the cell. By the forces that set off that motion, the phonons' mean energy is 32 meV, and so the Huang–Rhys factor is 29. That makes the band 0.41 eV wide at half its height in the cold, and 0.55 eV at 300 K. The two states' parabolas cross 0.38 eV up, which is the classical barrier to capture without light. Any error in HSE06's gap passes into these energies. Stiff modes rule the phonons' mean energy, so the Huang–Rhys factor is a lower bound. In our tests in GaN, this method's emission peaks were 0.15 to 0.9 eV too low.", "No run was made at a negative charge, since the search stops where PBEsol shows no level of the defect's own for more electrons, so such a state isn't ruled out.", "With the Fermi level less than 0.31 eV above the valence-band top its energy is below zero, so it would form until it had pushed the Fermi level back.", "The charge +1 is stable by only 0.10 eV, which is within this method's error, so it may not be stable at all. HSE06 often makes so wide a gap too narrow, by a few tenths of an eV or, in the widest, by over 2 eV, so levels may lie further from one edge or both than is given, and one just inside the true gap may be missed. The edges' error also passes into the formation energies of charged states, and of those with a shallow or localised carrier."]}, "run_times": {"this_property": ["Our DFT code, r²SCAN single point (8 atoms, 75 k-points): 6 s on 4 vCPUs (Intel Xeon).", "Our DFT code, HSE06 single point with band energies (8 atoms, 75 k-points, bands at 3 k-points): 24 s on 16 vCPUs (AMD EPYC).", "Our DFT code, r²SCAN single point with band energies (8 atoms, 5×5×5 k-mesh, bands at 4 k-points): 5 s on 4 vCPUs (Intel Xeon).", "Our DFT code, r²SCAN DFPT Γ-point phonons, permittivity and Born charges with their ground state (8 atoms, 5×5×5 k-mesh, further k-points of its own for the field's response): 18 s on 16 vCPUs (AMD EPYC).", "pydefect, finite-size charge corrections, 7 runs: 2 to 3 s each on 4 vCPUs, summing to 19 s.", "Its runs, timed or not, include those on the perfect crystal, and any on an element, but not those behind its hull of competing phases."]}}